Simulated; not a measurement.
{"title": "Solution and diffusion of F in amorphous Ta₄N", "host": "amorphous Ta₄N", "guest": "F", "method": "Plane-wave PAW DFT in VASP 6.6.1, as means over periodic cells of 100 to 120 atoms that learned potentials quenched. The learned potential PET-MAD-S 1.6 mapped the guest's sites and hops. r²SCAN chose among them, and relaxed the lowest site and the highest saddle. PBEsol and RPBE are single points on those structures, scaled to their own volumes of the host, and may themselves prefer others. The searches, relaxations and vibrations used 400 eV, the k-point (¼, ¼, ¼), Gaussian smearing of 0.15 eV and, for most elements, cheaper PAW files. The final single points used 500 eV, a shifted 2×2×2 mesh and smearing of 0.1 eV, extrapolated to none, with the files N_GW_new, F_GW_new, Ta_pv. Atoms were moved without spin. r²SCAN's final run was repeated from starting moments for the glass alone, and for another structure if that or a rough test of its own gained over 0.01 eV. The lower counts, and the other methods have no spin. r²SCAN favours moments, so a few μB in a cell needn't mean that the real glass is magnetic. The potential's own forces on the glass alone were subtracted from it, and we added weak springs against the glass's rearrangements, which it puts too low. Sites and tops were ranked by DFT's single points, less the potential's estimate of their further relaxation, and it also chose the steps of DFT's relaxations. The highest saddle was converged on DFT's forces, has a negative curvature along its mode, and was relaxed to both sides. The energies of the other sites and tops are r²SCAN's single points at structures that the potential relaxed, and so are too high, and can lie over the converged saddle. The chain's neighbours and jumps are all the potential's, and its sample of places is spread evenly over the potential's ranking.", "lab_check": "This sort of case hasn't been checked against measurements. For H in metallic glasses, the same calculation mostly gave barriers that were too high, by 30 to 80%, and too low a D.", "known_errors": "Six cells with H, O or F were repeated in r²SCAN in four ways: on a 3×3×3 mesh, at 600 eV with more exact PAW files, relaxed on the final settings, and in a second program (our DFT code). The activation energy of diffusion moved by at most 0.08 eV or 6%, and the solution energy by at most 0.03 eV or 14% for H, and 0.11 eV or 3% for O and F. The search can err by more. A harder map, from another seed, changed neither energy in three cells with H. In six with O or F it left the solution energy alone, and changed the activation energy by −7 to +3%, or once by −13% through a fall of the glass's own. In three with Cl it moved the solution energy by −0.9 to +0.2 eV (up to 70%), and the activation energy by −8 to +39%. Relaxing four more sites in DFT gave a lower total energy in 2 of 12 cells with O or F, by 8 and 24% of the activation energy, perhaps through falls of the glass's own. No other guest had these tests. They came before a further search, with the guest in each host atom's place, which a cell names if it had it. Between the cells of one glass, the activation energy of diffusion has a standard deviation of about 15%. The solution energy's is 0.06 eV for H in alloys and 0.2 eV in nitrides and carbides (of a typical 0.4 eV), 0.2 to 0.3 eV for N, O and F (about 10%), 0.3 to 0.4 eV for B, C and Cl (35 to 50%), and 0.2, 0.45 and 0.7 eV for He, S and Ar (about 20%). Br's is 0.7 eV, as large as its typical value. A smaller difference between two hosts may be chance.", "the_host": {"cells": "3 periodic cells with no surface, chosen from four or five for a low energy and no strong Bragg peak, though so small a cell can be partly ordered or demixed. Learned potentials quenched them from the melt (NEP89, under 1 GPa, at about 200 K/ps; PET-MAD-S 1.6 at about 300 K/ps), with springs to keep hot anions from pairing. The learned PET-MAD-S 1.6 annealed each briefly and kept whichever of 650 or more local disturbances, swaps of unlike atoms among them, lowered it, and r²SCAN relaxed it to about zero stress, in our DFT code, which also gave its density and modulus. Such a glass can still settle further, and a deposited film can be more porous, less pure or crystalline.", "atoms_in_a_cell": {"N": 20, "Ta": 80}, "density_g_cm3": 15.5, "rough_bulk_modulus_GPa": 220.0}, "definitions": "The guest is one added, neutral atom in a cell of fixed size. No atom is taken out, so a slow reaction with the film could end lower. Its solution energy is that of the lowest site found, over the glass and one atom's share of F₂ gas, in the same method. The activation energy of permeation is that of the highest saddle on the lowest chain of hops found that repeats without end, in whichever direction is easiest, from the same zero, and can be negative. That of diffusion is the difference of the two. Both are for a dilute guest that has found the lowest site, with no pores, surfaces or other guests, and none of the three includes vibrations. A chain restores the glass once in each period, so any easier way that leaves it changed, as by trading places with its atoms, is missed. Sites at which the potential shows that the glass has had a fall of its own aren't used. Where DFT still finds that the glass's moves at the site or the saddle lower it without the guest, that energy counts from the lower glass. The guest's own damage can hide such a fall, and none is taken out of the total energies of the chain and the other places. Vibrations are the guest's own, harmonic, with the host held, and at the saddle the two highest count. All three can be real there, since the unstable mode also moves the host. A zero-point term is to be added to its energy. D can be off by several orders of magnitude, and by most when cold. It's the chain's mean squared jump times the quantum harmonic rate from the lowest site over the highest saddle, with no tunnelling, no other sites filled and no other saddles. Its mean over the cells is geometric. A partial volume comes from the rise in pressure and the host's rough bulk modulus, and so does the estimated change at a relaxed volume, which isn't included in any value. Neighbours are at most 15% farther than the nearest atom, or 28% once each distance is divided by the sum of the two covalent radii. atoms_near gives the x, y and z from the guest, in Å, of the atoms within 3.4 Å. Charges are Bader's.", "means_over_the_cells": {"solution_energy_eV": {"r²SCAN": -3.34, "PBEsol": -2.98, "RPBE": -2.65}, "activation_energy_of_permeation_eV": {"r²SCAN": -1.18, "PBEsol": -0.93, "RPBE": -0.58}, "activation_energy_of_diffusion_eV": {"r²SCAN": 2.16, "PBEsol": 2.05, "RPBE": 2.07}, "zero-point_terms_eV": {"r²SCAN": {"solution_energy": 0.02, "activation_energy_of_permeation": 0.02, "activation_energy_of_diffusion": 0.0}}, "log10_of_D_in_m²_per_s": {"25 °C": {"r²SCAN": -43.5, "PBEsol": -41.6, "RPBE": -42.0, "spread": 1.8}, "100 °C": {"r²SCAN": -36.1, "PBEsol": -34.6, "RPBE": -34.9, "spread": 1.5}, "400 °C": {"r²SCAN": -23.1, "PBEsol": -22.3, "RPBE": -22.5, "spread": 0.8}}, "log10_of_the_ideal_gas's_pressure_in_bar_that_half_fills_the_lowest_site": {"25 °C": {"r²SCAN": -104.1, "PBEsol": -91.8, "RPBE": -80.6, "spread": 23.5}, "100 °C": {"r²SCAN": -81.5, "PBEsol": -71.7, "RPBE": -62.7, "spread": 18.8}, "400 °C": {"r²SCAN": -41.6, "PBEsol": -36.1, "RPBE": -31.2, "spread": 10.4}}}, "methods_agree_on_the_sign_of": {"solution_energy": true, "activation_energy_of_permeation": true}, "methods'_spread_as_a_%_of_the_activation_energy_of_diffusion": 5, "by_cell": {"cell 1": {"search": "On the potential, 220 starts, 100 shakes of the lower sites and 427 rough paths gave sites at 135 places over 1 Å apart, and 56 saddles. No saddles were found to join 14 of the paths that were refined, which count by their highest points. In its further search for the lowest site, 748 starts had the guest in a host atom's place, and that atom in a hole beside it.", "solution_energy_eV": {"r²SCAN": -3.37, "PBEsol": -3.0, "RPBE": -2.69}, "activation_energy_of_permeation_eV": {"r²SCAN": -1.22, "PBEsol": -0.88, "RPBE": -0.6}, "activation_energy_of_diffusion_eV": {"r²SCAN": 2.15, "PBEsol": 2.12, "RPBE": 2.09}, "r²SCAN": {"lowest_site": {"neighbours_Å": "Ta 2.21, Ta 2.23, Ta 2.49, Ta 2.55", "charge_e": -0.84, "cell's_moment_μB": {"with_the_guest": 0.0, "glass_alone": 0.0}, "wavenumbers_per_cm": "149, 215, 337", "partial_volume_Å³": 7.5, "estimated_change_at_a_relaxed_volume_eV": -0.05, "host's_largest_move_Å": "N 3.05", "without_the_guest": "the glass relaxes to another state, at +0.19 eV on the searches' settings", "atoms_near": "Ta 0.06 2.01 -0.90; Ta 0.18 -2.22 -0.11; Ta -2.13 0.21 -1.27; Ta 0.15 0.34 2.52; N -1.81 0.19 1.92; N 0.51 -1.77 1.97; N 2.28 0.82 2.03; Ta 0.13 -0.07 -3.17; Ta 2.60 1.83 0.14; Ta -1.44 2.52 1.57; Ta 2.58 -1.24 1.76"}, "highest_saddle": {"neighbours_Å": "Ta 1.99, Ta 2.02, Ta 2.07", "charge_e": -0.84, "cell's_moment_μB": {"with_the_guest": 0.0, "glass_alone": 0.0}, "wavenumbers_per_cm": "160i, 445, 647", "partial_volume_Å³": 12.0, "estimated_change_at_a_relaxed_volume_eV": -0.11, "host's_largest_move_Å": "Ta 0.38", "without_the_guest": "the glass relaxes back", "atoms_near": "Ta -1.65 0.09 -1.11; Ta 1.17 0.84 1.42; Ta 0.96 -1.69 -0.68; Ta 0.75 1.73 -1.92; N -1.27 2.16 -1.33; Ta -2.64 -0.03 1.55; Ta -0.02 -1.53 2.76; Ta -1.01 2.84 0.97"}, "total_energies_over_the_lowest_site's_on_the_searches'_settings_eV": {"an_even_sample_of_the_places": [["4 Ta", 0.92], ["4 Ta", 1.14], ["5 Ta", 1.38], ["4 Ta", 2.11], ["1 N, 4 Ta", 2.03], ["5 Ta", 2.07], ["4 Ta", 2.25], ["5 Ta", 2.48], ["1 N, 5 Ta", 2.65], ["1 N, 4 Ta", 3.04]], "one_period_of_the_chain": [{"from": "5 Ta", "site_eV": 1.37, "jump_Å": 2.3, "through": "3 Ta", "converged_saddle_eV": 2.25}, {"from": "4 Ta", "site_eV": 1.91, "jump_Å": 1.4, "saddle": "none on the potential"}, {"from": "4 Ta", "site_eV": 1.27, "jump_Å": 3.7, "through": "4 Ta", "rough_path's_top_eV": 2.06}, {"from": "4 Ta", "site_eV": 1.14, "jump_Å": 2.1, "through": "4 Ta", "rough_path's_top_eV": 1.26}, {"from": "1 N, 4 Ta", "site_eV": 0.76, "jump_Å": 2.2, "through": "4 Ta", "rough_path's_top_eV": 1.5}, {"from": "5 Ta", "site_eV": 1.13, "jump_Å": 2.0, "through": "4 Ta", "top_eV": 1.54}, {"from": "4 Ta", "site_eV": 0.78, "jump_Å": 2.4, "through": "2 Ta", "top_eV": 1.3}, {"from": "4 Ta", "site_eV": 0.63, "jump_Å": 1.8, "through": "5 Ta", "top_eV": 1.25}, {"from": "4 Ta", "site_eV": 0.86, "jump_Å": 3.0, "through": "3 Ta", "rough_path's_top_eV": 2.12}, {"from": "2 N, 4 Ta", "site_eV": 1.43, "jump_Å": 2.0, "through": "2 N, 4 Ta", "rough_path's_top_eV": 1.51}, {"from": "1 N, 4 Ta", "site_eV": 1.09, "jump_Å": 0.4, "saddle": "none on the potential"}, {"from": "4 Ta", "site_eV": 1.21, "jump_Å": 0.4, "saddle": "none on the potential"}, {"from": "6 Ta", "site_eV": 1.22, "jump_Å": 3.0, "through": "5 Ta", "top_eV": 1.85}, {"from": "1 N, 5 Ta", "site_eV": 1.34, "jump_Å": 1.3, "through": "1 N, 5 Ta", "rough_path's_top_eV": 1.33}, {"from": "4 Ta", "site_eV": 1.19, "jump_Å": 0.6, "through": "5 Ta", "top_eV": 1.35}, {"from": "5 Ta", "site_eV": 1.56, "jump_Å": 0.6, "through": "6 Ta", "top_eV": 1.57}]}}}, "cell 2": {"search": "On the potential, 220 starts, 100 shakes of the lower sites and 606 rough paths gave sites at 138 places over 1 Å apart, and 66 saddles. No saddles were found to join 10 of the paths that were refined, which count by their highest points. In its further search for the lowest site, 758 starts had the guest in a host atom's place, and that atom in a hole beside it.", "solution_energy_eV": {"r²SCAN": -3.53, "PBEsol": -3.27, "RPBE": -2.85}, "activation_energy_of_permeation_eV": {"r²SCAN": -1.02, "PBEsol": -0.84, "RPBE": -0.44}, "activation_energy_of_diffusion_eV": {"r²SCAN": 2.51, "PBEsol": 2.43, "RPBE": 2.41}, "r²SCAN": {"lowest_site": {"neighbours_Å": "Ta 2.04, Ta 2.35, Ta 2.40", "charge_e": -0.79, "cell's_moment_μB": {"with_the_guest": 0.0, "glass_alone": 0.0}, "wavenumbers_per_cm": "226, 315, 394", "partial_volume_Å³": 4.6, "estimated_change_at_a_relaxed_volume_eV": -0.03, "host's_largest_move_Å": "N 0.55", "without_the_guest": "the glass relaxes back", "atoms_near": "Ta -0.21 1.89 -0.75; Ta 2.12 0.23 -1.00; Ta -2.32 0.19 0.57; N -1.89 -0.65 -1.43; N 2.14 0.32 1.32; N -1.16 0.38 2.28; N 0.94 -0.80 -2.41; Ta 1.79 -1.68 1.39; Ta 1.23 -2.59 -1.37; Ta 0.75 0.44 3.10; Ta -1.84 -2.61 -0.58; Ta 2.05 2.44 1.03; Ta -0.96 -1.86 2.66"}, "highest_saddle": {"neighbours_Å": "Ta 2.11, Ta 2.15, Ta 2.25, Ta 2.34", "charge_e": -0.86, "cell's_moment_μB": {"with_the_guest": 0.0, "glass_alone": 0.0}, "wavenumbers_per_cm": "169, 297, 439", "partial_volume_Å³": 8.3, "estimated_change_at_a_relaxed_volume_eV": -0.06, "host's_largest_move_Å": "Ta 0.46", "without_the_guest": "the glass relaxes back", "atoms_near": "Ta 0.97 1.86 -0.23; Ta -0.71 -1.64 -1.19; Ta 1.72 -1.00 1.06; Ta -2.10 0.63 0.83; N 0.33 -2.50 0.66; Ta -1.00 -1.74 2.13; Ta 0.24 0.71 2.89; Ta 2.30 -0.57 -1.89; Ta -1.39 2.32 -1.62"}, "total_energies_over_the_lowest_site's_on_the_searches'_settings_eV": {"an_even_sample_of_the_places": [["2 Ta", 0.34], ["4 Ta", 1.3], ["4 Ta", 1.71], ["4 Ta", 1.98], ["1 N, 4 Ta", 2.38], ["4 Ta", 2.17], ["4 Ta", 1.89], ["1 N, 4 Ta", 2.16], ["1 N, 4 Ta", 2.68], ["4 Ta", 3.02]], "one_period_of_the_chain": [{"from": "5 Ta", "site_eV": 2.16, "jump_Å": 1.5, "through": "4 Ta", "converged_saddle_eV": 2.26}, {"from": "4 Ta", "site_eV": 1.58, "jump_Å": 1.3, "through": "4 Ta", "top_eV": 2.1}, {"from": "5 Ta", "site_eV": 1.92, "jump_Å": 1.2, "through": "6 Ta", "top_eV": 1.88}, {"from": "4 Ta", "site_eV": 1.69, "jump_Å": 1.7, "through": "4 Ta", "top_eV": 1.74}, {"from": "4 Ta", "site_eV": 1.23, "jump_Å": 1.9, "through": "3 Ta", "top_eV": 1.92}, {"from": "5 Ta", "site_eV": 1.48, "jump_Å": 0.8, "through": "6 Ta", "top_eV": 1.59}, {"from": "4 Ta", "site_eV": 1.42, "jump_Å": 2.2, "through": "1 N, 5 Ta", "top_eV": 1.83}, {"from": "1 N, 5 Ta", "site_eV": 1.78, "jump_Å": 0.8, "through": "1 N, 6 Ta", "top_eV": 1.86}, {"from": "1 N, 4 Ta", "site_eV": 1.75, "jump_Å": 0.9, "through": "4 Ta", "top_eV": 2.07}, {"from": "4 Ta", "site_eV": 1.72, "jump_Å": 0.3, "through": "4 Ta", "top_eV": 1.95}, {"from": "4 Ta", "site_eV": 1.99, "jump_Å": 1.4, "through": "5 Ta", "top_eV": 2.14}, {"from": "5 Ta", "site_eV": 1.99, "jump_Å": 0.0, "through": "5 Ta", "top_eV": 1.96}, {"from": "5 Ta", "site_eV": 1.77, "jump_Å": 0.7, "through": "5 Ta", "top_eV": 1.9}, {"from": "1 N, 5 Ta", "site_eV": 1.66, "jump_Å": 0.5, "saddle": "none on the potential"}, {"from": "5 Ta", "site_eV": 1.72, "jump_Å": 0.8, "through": "5 Ta", "top_eV": 1.72}, {"from": "4 Ta", "site_eV": 1.7, "jump_Å": 1.7, "through": "4 Ta", "top_eV": 1.77}, {"from": "5 Ta", "site_eV": 1.41, "jump_Å": 1.9, "through": "3 Ta", "top_eV": 2.02}, {"from": "6 Ta", "site_eV": 1.79, "jump_Å": 2.4, "through": "6 Ta", "rough_path's_top_eV": 2.15}, {"from": "5 Ta", "site_eV": 1.98, "jump_Å": 1.6, "through": "5 Ta", "converged_saddle_eV": 2.16}, {"from": "4 Ta", "site_eV": 1.79, "jump_Å": 2.2, "through": "3 Ta", "top_eV": 2.0}, {"from": "3 Ta", "site_eV": 0.28, "jump_Å": 2.0, "through": "5 Ta", "top_eV": 1.18}, {"from": "4 Ta", "site_eV": 0.97, "jump_Å": 2.0, "through": "3 Ta", "top_eV": 2.13}]}}}, "cell 3": {"search": "On the potential, 220 starts, 100 shakes of the lower sites and 354 rough paths gave sites at 132 places over 1 Å apart, and 27 saddles. No saddles were found to join 6 of the paths that were refined, which count by their highest points. In its further search for the lowest site, 775 starts had the guest in a host atom's place, and that atom in a hole beside it.", "solution_energy_eV": {"r²SCAN": -3.12, "PBEsol": -2.66, "RPBE": -2.4}, "activation_energy_of_permeation_eV": {"r²SCAN": -1.31, "PBEsol": -1.06, "RPBE": -0.69}, "activation_energy_of_diffusion_eV": {"r²SCAN": 1.81, "PBEsol": 1.59, "RPBE": 1.71}, "r²SCAN": {"lowest_site": {"neighbours_Å": "Ta 2.06, Ta 2.16, Ta 2.19", "charge_e": -0.83, "cell's_moment_μB": {"with_the_guest": 0.0, "glass_alone": 0.0}, "wavenumbers_per_cm": "134, 350, 505", "partial_volume_Å³": 11.5, "estimated_change_at_a_relaxed_volume_eV": -0.1, "host's_largest_move_Å": "N 1.92", "without_the_guest": "the glass relaxes to another state, at +0.30 eV on the searches' settings", "atoms_near": "Ta -0.21 0.84 -1.87; Ta 0.10 -1.56 1.49; Ta 1.41 1.38 0.95; N -1.45 -2.09 0.22; Ta 2.08 -1.41 -0.88; N -2.32 1.15 1.46; Ta -1.04 2.82 1.03; Ta -0.98 0.64 3.02; Ta -2.68 -1.46 -1.26"}, "highest_saddle": {"neighbours_Å": "Ta 2.15, Ta 2.17, Ta 2.23, Ta 2.30", "charge_e": -0.87, "cell's_moment_μB": {"with_the_guest": 0.0, "glass_alone": 0.0}, "wavenumbers_per_cm": "16i, 271, 419", "partial_volume_Å³": 9.3, "estimated_change_at_a_relaxed_volume_eV": -0.08, "host's_largest_move_Å": "Ta 0.53", "without_the_guest": "the glass relaxes back", "atoms_near": "Ta -0.39 2.10 -0.28; Ta 0.34 -1.39 1.64; Ta -2.12 0.04 0.68; Ta 1.92 -1.03 -0.72; Ta 0.13 0.62 -2.75; Ta 1.11 1.51 2.15; Ta -0.46 -2.38 -1.51; N 1.80 2.76 0.45"}, "total_energies_over_the_lowest_site's_on_the_searches'_settings_eV": {"an_even_sample_of_the_places": [["4 Ta", 0.58], ["5 Ta", 1.06], ["1 N, 4 Ta", 0.82], ["4 Ta", 1.4], ["4 Ta", 1.75], ["5 Ta", 2.12], ["1 N, 4 Ta", 2.08], ["4 Ta", 1.91], ["1 N, 4 Ta", 2.21], ["6 Ta", 2.94]], "one_period_of_the_chain": [{"from": "6 Ta", "site_eV": 1.68, "jump_Å": 1.4, "through": "5 Ta", "converged_saddle_eV": 1.74}, {"from": "5 Ta", "site_eV": 1.78, "jump_Å": 1.7, "through": "5 Ta", "top_eV": 1.84}, {"from": "4 Ta", "site_eV": 0.98, "jump_Å": 1.3, "through": "5 Ta", "top_eV": 1.3}, {"from": "5 Ta", "site_eV": 1.06, "jump_Å": 2.1, "through": "4 Ta", "top_eV": 1.44}, {"from": "1 N, 4 Ta", "site_eV": 1.23, "jump_Å": 0.7, "through": "1 N, 5 Ta", "top_eV": 1.38}, {"from": "4 Ta", "site_eV": 1.05, "jump_Å": 2.0, "through": "3 Ta", "top_eV": 1.32}, {"from": "3 Ta", "site_eV": 0.42, "jump_Å": 0.2, "through": "3 Ta", "top_eV": 0.96}, {"from": "3 Ta", "site_eV": 0.78, "jump_Å": 2.1, "through": "3 Ta", "rough_path's_top_eV": 0.95}, {"from": "4 Ta", "site_eV": 0.48, "jump_Å": 2.7, "through": "4 Ta", "top_eV": 1.47}, {"from": "4 Ta", "site_eV": 0.58, "jump_Å": 0.6, "through": "5 Ta", "top_eV": 0.78}, {"from": "4 Ta", "site_eV": 0.85, "jump_Å": 1.8, "through": "6 Ta", "rough_path's_top_eV": 1.74}]}}}}, "doubts": ["Some of these results are doubtful; see the notes after them."], "notes_on_the_results": {"doubts": ["In cell 1, at the lowest site one of the host's N atoms has moved 3.1 Å, to another place. The search can miss lower sites of that sort, and the way to this one wasn't calculated.", "In cell 3, at the lowest site one of the host's N atoms has moved 1.9 Å, to another place. The search can miss lower sites of that sort, and the way to this one wasn't calculated."]}, "run_times": ["r²SCAN relaxation of the glass alone, in VASP, 3 runs (100 atoms): 364 to 427 s each on 16 vCPUs (AMD EPYC).", "a map of the guest's sites and hops on the learned potential PET-MAD-S 1.6, 3 runs (101 atoms): 5,138 to 7,553 s each on 32 vCPUs (AMD EPYC).", "r²SCAN single points, relaxations and vibrations at the guest's sites, in VASP, 6 runs (101 atoms): 925 to 3,047 s each on 32 vCPUs (AMD EPYC, Intel Xeon).", "final r²SCAN single point without spin, in VASP, 11 runs (100 to 101 atoms): 720 to 1,589 s each on 32 vCPUs (AMD EPYC, Intel Xeon).", "final r²SCAN single point with spin, in VASP, 3 runs (100 atoms): 2,151 to 3,252 s each on 32 vCPUs (AMD EPYC, Intel Xeon).", "r²SCAN single points with and without spin, in VASP, 8 runs (101 atoms): 426 to 1,179 s each on 16 vCPUs (AMD EPYC).", "final PBEsol single point without spin, in VASP, 11 runs (100 to 101 atoms): 380 to 569 s each on 32 vCPUs (AMD EPYC, Intel Xeon).", "final RPBE single point without spin, in VASP, 11 runs (100 to 101 atoms): 450 to 671 s each on 32 vCPUs (AMD EPYC, Intel Xeon).", "r²SCAN relaxation of the glass with its guest taken out, in VASP, 9 runs (100 atoms): 321 to 1,467 s each on 16 vCPUs (AMD EPYC).", "r²SCAN single points, saddles and vibrations along the guest's chains of hops, in VASP, 3 runs (101 atoms): 3,075 to 9,166 s each on 32 vCPUs (AMD EPYC, Intel Xeon).", "the guest in the host's atoms' places, on the learned potential PET-MAD-S 1.6, 3 runs (101 atoms): 640 to 1,463 s each on 32 vCPUs (AMD EPYC, Intel Xeon).", "r²SCAN single points of the guest's gas or crystal, in VASP (2 atoms): 250 s on 16 vCPUs (Intel Xeon).", "PBEsol single points of the guest's gas or crystal, in VASP (2 atoms): 228 s on 16 vCPUs (AMD EPYC).", "RPBE single points of the guest's gas or crystal, in VASP (2 atoms): 241 s on 16 vCPUs (AMD EPYC)."]}